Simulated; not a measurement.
{"material": "amorphous Ca₆₈Zr₂₀B₇Mg₅", "nominal_atomic_percent": {"B": 7.0, "Ca": 68.0, "Mg": 5.0, "Zr": 20.0}, "how_its_cells_were_made": "The learned potential PET-MAD-S 1.6 cooled 6 melts of about 100 atoms (starting temperature 3600 to 4000 K) at 98 to 110 K/ps, with its pressure corrected to DFT's, to 45% of their starting temperature, and then to 300 K in a few ps. VASP, in r²SCAN at one k-point, without spin, then relaxed each glass's atoms and volume at 0 K. So fast a quench leaves more disorder than a real glass has, and the composition may really crystallise or unmix.", "caution": "Some of these results are doubtful; see the notes after them.", "cell": "Number 1 of 6. One cell's values scatter about the glass's.", "atoms_in_the_cell": {"B": 6, "Ca": 67, "Mg": 5, "Zr": 20}, "structure": {"method": "A learned potential's quench, relaxed in r²SCAN by VASP.", "cubic_cell_side_angstrom": 15.171, "positions_angstrom": {"B": [[1.08, 5.09, 13.03], [3.19, 2.27, 12.75], [13.68, 9.67, 13.7], [3.96, 2.01, 14.31], [0.77, 14.4, 12.95], [2.47, 13.89, 13.06]], "Ca": [[1.81, 7.8, 5.01], [2.07, 10.66, 2.36], [9.7, 7.62, 3.45], [0.98, 2.68, 8.89], [5.57, 12.52, 3.47], [4.61, 9.66, 14.75], [4.64, 4.8, 4.37], [14.07, 7.75, 2.49], [5.45, 6.33, 13.24], [0.77, 8.93, 8.33], [6.43, 1.03, 3.66], [14.05, 0.08, 10.97], [11.19, 12.32, 6.52], [11.56, 2.78, 13.41], [6.54, 5.75, 9.79], [13.84, 0.09, 14.49], [8.15, 4.18, 2.91], [13.43, 1.9, 2.89], [7.61, 9.23, 12.21], [13.34, 13.56, 2.48], [7.94, 7.08, 0.34], [3.72, 8.32, 10.61], [9.85, 6.14, 12.3], [8.06, 10.68, 1.27], [15.02, 3.97, 0.26], [8.75, 2.93, 10.86], [12.93, 3.69, 10.32], [11.22, 5.02, 0.98], [4.22, 13.34, 0.12], [7.41, 12.67, 13.12], [0.4, 14.29, 7.55], [10.65, 14.64, 12.11], [10.45, 4.81, 7.93], [9.1, 8.5, 8.81], [3.15, 5.37, 7.85], [3.96, 14.2, 8.56], [4.63, 2.29, 9.89], [14.44, 5.65, 7.44], [12.15, 5.04, 4.57], [4.94, 8.52, 7.03], [10.92, 12.68, 15.07], [10.23, 1.8, 5.07], [11.42, 10.24, 12.21], [13.91, 6.7, 13.57], [11.36, 8.69, 0.0], [3.16, 11.57, 6.06], [6.15, 11.15, 9.18], [7.47, 14.01, 6.71], [9.55, 12.11, 9.71], [3.08, 2.33, 2.0], [5.6, 8.34, 3.22], [8.1, 10.36, 5.56], [12.13, 8.53, 6.37], [14.67, 11.25, 5.14], [7.13, 14.9, 10.29], [1.63, 14.33, 3.29], [9.47, 13.65, 3.52], [13.52, 11.59, 9.42], [2.53, 6.67, 1.44], [7.1, 2.69, 7.12], [12.59, 7.56, 10.03], [3.4, 1.52, 6.01], [11.48, 10.6, 3.19], [7.65, 6.27, 6.08], [10.93, 0.55, 8.46], [9.9, 1.22, 1.04], [0.8, 4.07, 4.52]], "Mg": [[12.98, 14.86, 5.48], [7.4, 14.17, 0.83], [13.35, 2.47, 6.68], [2.82, 11.18, 9.35], [5.51, 4.7, 0.96]], "Zr": [[7.82, 1.0, 13.41], [2.09, 7.23, 13.17], [1.18, 12.91, 11.11], [13.82, 10.89, 0.66], [4.12, 12.91, 11.66], [3.02, 4.69, 11.49], [1.04, 12.87, 14.93], [8.18, 3.68, 14.52], [2.26, 10.88, 12.71], [4.83, 0.27, 12.91], [5.97, 1.75, 0.33], [5.65, 3.13, 12.88], [0.67, 9.56, 14.66], [15.08, 9.15, 11.8], [2.24, 0.42, 11.29], [0.59, 6.03, 10.89], [2.89, 4.11, 14.33], [14.24, 11.94, 13.0], [0.72, 2.88, 12.36], [1.95, 0.81, 14.38]]}}, "density": {"method": "The volume that VASP's r²SCAN gave after the learned potential's quench.", "known_error": "Against 31 measured amorphous metals it was 3% high on average, and its root-mean-square error in a change was 9%.", "g_per_cm3": 2.23}, "resistivity": {"method": "Calculated by the Kubo–Greenwood formula, in r²SCAN without spin, by our plane-wave PAW DFT code, at 500 eV on a shifted 3×3×3 mesh. The formula's delta function is broadened to a half-width of 0.1 eV at 1/e of its height. The conductivity is averaged over the axes. The structure is VASP's relaxed one, with no thermal motion, so the temperature enters only by the Fermi function. Spin–orbit coupling, localisation beyond the cell, and a real sample's impurities, voids and surfaces are left out.", "known_error": "It narrowly missed our bar on 93 measured amorphous metals with under 40% of Mn, Fe and Co. It was about 10% low on average, and the root-mean-square error of the logarithm was 26% (32% among films), against 53% for one constant. By a split made afterwards, the 71 that are based on transition metals give 21% against 28%, with 83% of clearly different pairs in the right order, where our bar is 85%. All ten that measure over 300 µΩ cm came out at 0.4 to 0.7 of that. Only one of the 93 held nitrogen, and none was a boride or phosphide of an early transition metal.", "cautions": ["Some of these results are doubtful; see the notes after them."], "at_300_k_microohm_cm": 115.0, "at_other_broadenings_microohm_cm": {"0.05 eV": 115.0, "0.2 eV": 126.0, "0.4 eV": 159.0}, "notes_on_the_results": {"cautions": ["In this cell, the program found no broadening at which the conductivity is level at 300 K.", "Among the checked alloys that were calculated at 100 to 200 µΩ cm, one constant did as well as this method (22%), so a small difference from another such alloy may not be real."]}}, "density_of_states": {"method": "Our sums over the same levels, in r²SCAN without spin, by our plane-wave PAW DFT code, each broadened by exp(−x²/s²) with s = 0.15 eV, and counting both spins.", "known_error": "It wasn't checked against measurements. A measured Sommerfeld coefficient is larger than the bare one, by the electrons' coupling to vibrations and spins.", "at_the_fermi_level_per_ev_and_atom": 1.1}, "notes_on_the_results": {"caution": ["Some or all of this alloy's cells have partly unmixed, into domains about as wide as a cell. So the values can depend on the cell's size, and needn't be a uniform glass's."]}, "run_times": ["r²SCAN ground state and Kubo–Greenwood sums in our DFT code (98 atoms): 923 s on 16 vCPUs (Intel Xeon)."]}